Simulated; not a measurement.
{"formula": "TlMnCl3", "space_group": "Pm-3m", "property": "Bader charges", "method": {"name": "r²SCAN+U+rVV10 (U = 1.7 eV on Mn), with Bader's analysis of the density", "program": "our DFT code", "known_error": "In our tests on over 100 crystals, our DFT code's and VASP's mean charges of an element differed by 0.01 e in the median, and by about 0.3 e at most, in perchlorates, where our DFT code's match a calculation with all the electrons."}, "notes": ["A Bader charge is not an oxidation state: in a salt it's usually smaller, and in an alloy it also counts how the atoms share the space.", "Our own script averages the atoms' charges, and gives any maximum of the density on a bond between two like atoms of a non-metal or metalloid to those atoms.", "The values leave out spin–orbit coupling.", "The remaining notes are on the crystal's structure and ground state.", "A real form can lie above another if it is made at high pressure or temperature. DFT can also misrank two forms, as r²SCAN puts rutile above anatase, and hcp Co above bcc.", "In our tests on five chlorides and bromides, the gap in r²SCAN with a U was up to 1.5 eV too narrow.", "With spin–orbit coupling a gap in r²SCAN+U+rVV10 is usually too narrow, so it needn't be nearer the real one than the gap without.", "r²SCAN+U+rVV10 can choose the wrong magnetic order, or give one to a crystal that really has none."], "caution": "The crystal's structure or ground state is in some doubt; see the notes after the results.", "values": {"mean_charges_e": {"Tl": 0.81, "Mn": 1.47, "Cl": -0.76}, "mean_basin_volumes_Å3": {"Tl": 30.9, "Mn": 10.7, "Cl": 27.5}}, "structure": {"cell": {"a": 4.989}, "sites": [["Tl", "1a", 0, 0, 0], ["Mn", "1b", 0.5, 0.5, 0.5], ["Cl", "3c", 0, 0.5, 0.5]], "relaxed_in": "r²SCAN+U+rVV10 (U = 1.7 eV on Mn)", "starting_structure": "a calculated one from the Materials Project"}, "ground_state": {"method": "r²SCAN+U+rVV10", "program": "our DFT code", "energy_above_hull_meV_per_atom": 16, "magnetic_order": "antiferromagnetic"}, "notes_on_the_results": {"notes": ["The remaining notes are on the crystal's structure and ground state.", "The crystal lies 16 meV per atom above another structure of this formula, one from the Materials Project in space group Pnma."]}, "run_times": {"this_property": ["Our DFT code, r²SCAN+U+rVV10 single point with Bader charges (10 atoms, 6×6×6 k-mesh, spin-polarised): 28 s on 4 vCPUs (AMD EPYC)."]}}